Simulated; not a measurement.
{"formula": "K3TlIn2Br6", "space_group": "C2/m", "property": "effective masses", "method": {"name": "r²SCAN+rVV10 without spin–orbit coupling or phonons, as the bare bands' conductivity masses, averaged over each edge's carriers at 300 K", "program": "The DFT code and BoltzTraP2 26.3.1", "known_error": "We have no test on bands as narrow as its holes', whose masses depend strongly on the functional, and whose real carriers often hop as small polarons, while in our tests the electrons' masses of 12 semiconductors were 8% off HSE06's."}, "notes": ["A carrier's mass is the harmonic mean over directions.", "The distance to the next band is the least at one k-point, among the states within 0.1 eV of the edge.", "Spin–orbit coupling on its heavy atoms can change the masses markedly.", "Coordinates of k are in the reciprocal axes of the conventional cell.", "The remaining notes are on the crystal's structure and ground state.", "Without spin–orbit coupling, the gap in r²SCAN+rVV10 of a halide of Tl or Pb is typically about 10% too narrow.", "With spin–orbit coupling a gap in r²SCAN+rVV10 is usually too narrow, so it needn't be nearer the real one than the gap without."], "values": {"electron_mass_mₑ": 0.45, "electron_masses_by_direction_mₑ": {"at 19° from [10−1]": 0.66, "across that direction": 0.38}, "electron_density_of_states_mass_mₑ": 0.45, "effective_density_of_conduction_states_at_300_K_per_cm3": 7.5e+18, "conduction_bottom_at": "zone-boundary point k = (1, 0, −0.5)", "distance_to_the_next_conduction_band_eV": 0.32, "hole_mass_mₑ": 4.9, "hole_masses_by_direction_mₑ": {"at 25° from c": 2.8, "at 12° from [101]": 7.2, "along b": 8.2}, "hole_density_of_states_mass_mₑ": 6.5, "effective_density_of_valence_states_at_300_K_per_cm3": 4.2e+20, "valence_top_at": "zone-boundary point k = (1, 0, −0.5)", "distance_to_the_next_valence_band_eV": 0.0}, "structure": {"cell": {"a": 20.326, "b": 4.619, "c": 9.343, "beta": 104.22}, "sites": [["K", "2a", 0, 0, 0], ["K", "4i", 0.3334, 0, 0.6668], ["Tl", "2c", 0, 0, 0.5], ["In", "4i", 0.3332, 0, 0.1666], ["Br", "4i", 0.1655, 0, 0.0866], ["Br", "4i", 0.1684, 0, 0.5804], ["Br", "4i", 0.4987, 0, 0.7543]], "relaxed_in": "r²SCAN+rVV10", "starting_structure": "a calculated one from the Alexandria database"}, "ground_state": {"method": "r²SCAN+rVV10", "program": "dft", "energy_above_hull_meV_per_atom": 37, "magnetic_order": "none"}, "run_times": {"this_property": ["r²SCAN+rVV10 single point with band energies, 5 runs (12 atoms, 24 k-points): from 9 s to 40 s (both of those: bands at 320 k-points) on 16 vCPUs, summing to 2.0 min.", "r²SCAN+rVV10 single point with band energies (12 atoms, 24 k-points, bands at 19 k-points): 13 s on 4 vCPUs (Intel Xeon).", "BoltzTraP2, band interpolation and Boltzmann transport (12 atoms, 4 bands, 561 irreducible k-points): 26 s on 4 vCPUs (AMD EPYC).", "Together these used 34 vCPU-minutes."]}}